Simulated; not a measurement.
{"formula": "AuSbO4", "space_group": "Cc", "property": "relaxed structure and formation energy", "method": {"name": "r²SCAN", "program": "dft", "known_error": "On oxides and halides in our tests, it missed measured formation enthalpies by 0.07 eV per atom and volumes by 1% on average. Its competing phases and elements may have used any of our builds. Put on one zero, their energies agreed within 0.13 meV per atom in nine of ten, but about one magnetic run in fifty ended in another state."}, "notes": ["A learned potential took the relaxation's first steps, and DFT finished it. No distortion of lower symmetry was looked for, except any that an order of spins or orbitals brings, so the crystal may be unstable against one.", "The values with spin–orbit coupling rest on a further run, with no atom moved. All the others leave it out.", "The hull is built from a list of measured and predicted phases of these elements, in the same method. Most of those were relaxed by a learned potential and then loosely by DFT, which in a few left the potential's cell as it was.", "In our tests the cohesive energies of 22 transition metals missed by 0.4 eV per atom on average, and a compound carries its elements' errors in proportion.", "A label such as O1 counts that element's sites, in the structure's order.", "The formation energy is relative to fcc Au, rhombohedral Sb and O₂ molecules.", "With spin–orbit coupling a gap in r²SCAN is usually too narrow, so it needn't be nearer the real one than the gap without."], "caution": "Some of these results are doubtful; see the notes after them.", "values": {"formation_energy_eV_per_atom": -0.807, "energy_above_hull_meV_per_atom": 78, "cohesive_energy_eV_per_atom": 3.7, "band_gap_eV": 0.94, "gap_is_direct": false, "least_direct_gap_eV": 1.09, "density_g_per_cm3": 8.73, "volume_Å3_per_atom": 12.13, "magnetic_order": "none", "formation_energy_with_spin_orbit_eV_per_atom": -0.817, "band_gap_with_spin_orbit_eV": 0.82, "least_direct_gap_with_spin_orbit_eV": 1.04, "dimensions_of_bonding": 3, "is_polar": true, "nearest_neighbours_Å": {"Sb–O": 1.91, "Au–O": 1.96}, "neighbours": {"Au": "6 O (4 at 1.96 to 2.08 and 2 at 2.52 to 2.63 Å) [AuO₄ square, angles 87 to 94°]", "Sb": "6 O at 1.91 to 2.11 Å [SbO₆ octahedron, uneven bonds, angles 80 to 101°]", "O1": "1 Sb at 1.93 Å and 2 Au at 1.96 and 2.52 Å", "O2": "1 Au at 2.08 Å and 2 Sb at 2.10 and 2.11 Å", "O3": "2 Au at 1.98 and 2.04 Å and 1 Sb at 2.08 Å", "O4": "2 Sb at 1.91 and 1.95 Å (140° apart) and 1 Au at 2.63 Å"}, "shortest_distances_of_other_pairs_Å": {"Au–Sb": 3.29, "Au–Au": 3.41, "Sb–Sb": 3.63}, "lowest_mixture_of_other_formulas": [{"formula": "Sb2O5", "space_group": "C2/c", "share_of_atoms": 0.583, "formation_energy_eV_per_atom": -1.415}, {"formula": "Au2O3", "space_group": "Fdd2", "share_of_atoms": 0.417, "formation_energy_eV_per_atom": -0.144, "structure_is_from": "the Materials Project"}], "energy_above_that_mixture_meV_per_atom": 78}, "structure": {"cell": {"a": 6.79, "b": 8.841, "c": 5.526, "beta": 118.63}, "sites": [["Au", "4a", 0, 0.1133, 0], ["Sb", "4a", 0.022, 0.3668, 0.5155], ["O", "4a", 0.1416, 0.2375, 0.3344], ["O", "4a", 0.192, 0.2169, 0.8453], ["O", "4a", 0.3258, 0.4813, 0.6613], ["O", "4a", 0.4198, 0.0227, 0.2314]], "relaxed_in": "r²SCAN", "before_relaxation": {"source": "a calculated one from the Alexandria database", "space_group": "Cc", "cell": {"a": 6.859, "b": 9.387, "c": 5.489, "beta": 120.05}, "sites": [["Au", "4a", 0, 0.1162, 0], ["Sb", "4a", 0.019, 0.3689, 0.5087], ["O", "4a", 0.1325, 0.2702, 0.2862], ["O", "4a", 0.177, 0.2018, 0.8097], ["O", "4a", 0.3456, 0.4525, 0.7108], ["O", "4a", 0.4268, 0.0383, 0.2536]]}}, "notes_on_the_results": {"notes": ["Through its 6 O, Au shares edges with 2 Sb, and corners with 4 Au (Au–O–Au 117 to 126°) and 4 Sb. Through its 6 O, Sb shares edges with 2 Au, and corners with 4 Au and 4 Sb (Sb–O–Sb 129 to 140°).", "Another structure of this formula, one from Alexandria in space group Cmmm, lies 35 meV per atom below the crystal. That structure has a formation energy of −0.842 eV per atom and 14.2 Å³ per atom, and is listed with 6 atoms in its primitive cell. On its own mesh of k-points, that structure's gap is 1.4 eV in r²SCAN.", "No moments survive from a start with parallel spins.", "The band gap is indirect, from a point near k = (0.05, 0.61, −0.21) to Γ. The least direct gap lies at Γ. Here k is in the reciprocal axes of the conventional cell.", "In our tests on compounds of Rh, Ir, Pd, Pt or Au with oxygen or a halogen, so narrow a gap in r²SCAN was typically 45 to 65% narrower than HSE06's, which may itself be too wide."]}, "run_times": {"relaxation_and_ground_state": ["The learned potential PET-MAD, first guess at the structure, which DFT may not use (12 atoms): 14 s on 4 vCPUs (Intel Xeon).", "r²SCAN single point, 4 runs (12 atoms): from 7 s (80 k-points) to 17 s (294 k-points) on 4 vCPUs (AMD EPYC), summing to 51 s.", "r²SCAN relaxation (12 atoms, 150 k-points, 10 steps): 18 s on 16 vCPUs (Intel Xeon).", "r²SCAN single point with band energies (12 atoms, 180 k-points, bands at 223 k-points): 20 s on 16 vCPUs (Intel Xeon).", "r²SCAN single point with band energies, 2 runs (12 atoms, 180 k-points): 12 s (bands at 20 k-points) and 12 s (bands at 15 k-points) on 4 vCPUs (AMD EPYC).", "r²SCAN+SOC single point with band energies, 2 runs (12 atoms, 80 k-points): 9 s (with a search for the band edges over many further k-points) and 12 s (bands at 13 k-points) on 16 vCPUs.", "Together these used 22 vCPU-minutes."]}}